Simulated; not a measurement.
{"step": "CH3CO* → CH3C* + O*", "face": "NiAl(100)", "about": "Part of a network of reactions for the thermal atomic layer deposition of NiAl on itself. The slab was cut from the crystal at rev-vdW-DF2's lattice (a = 2.881 Å), and is 8.6 Å thick, with its lowest 57% of atoms held and Al outermost. In rev-vdW-DF2 its surface energy is 26% above that of the lowest face that was tried, (110), at chemical potentials midway between those of the film's equilibria with its two neighbouring solids. In rev-vdW-DF2's tests of this slab with Cl, CO and an adatom, a finer k-mesh than the energies' moved an energy of adsorption by up to 0.02 eV (1.4%), a wider cell (where the site was the same) by 0.007 eV (0.4%), and more held layers by 0.03 eV (1.9%), where the percentages are of those energies' mean size.", "method": "Plane-wave PAW DFT in our DFT code. rev-vdW-DF2 made the structures and vibrations, from starts that learned potentials proposed, and r²SCAN+rVV10, optB88-vdW and RPBE are single points on those structures. optB88-vdW is close kin to rev-vdW-DF2, so their agreement shows little, and RPBE has no dispersion, so it binds large fragments too weakly. A star marks what is adsorbed. Each fragment is alone in its cell on a clean face, where a film that grows is crowded and rough. Energies are electronic, with no zero-point energy unless they say so. The slab is Al48Ni36, with its lowest 48 atoms held, in a cell of 1.00 nm² by 25 Å, with a dipole correction. Its k-mesh is 2×2 shifted for structures and 3×3 shifted for energies, which are extrapolated from a Gaussian smearing of 0.2 eV. Each energy had a search for lower electronic states. rev-vdW-DF2's also tested for a magnet, and the other methods have spin only where it found one. Wavenumbers are with the slab held still, so by the reduced mass the stretch of a bond to one of its atoms is too low, by up to about half where that atom is much the lighter. Reactants and products are each at their lowest found, and apart, from runs that aren't among those timed here. Atoms count as bonded within 1.22 times the sum of their covalent radii plus 0.1 Å, and hollows of different stacking aren't told apart.", "search": "The learned potential PET-MAD began 18 scans and 40 guesses with the bonds half made, and refined the lowest, which it also tried at 24 other places. Another learned potential climbed from 32 copies of the lowest tops. DFT tried 1 of the lowest paths, and a lower one may exist. Moves between sites and conformers are taken to be faster than the step. One calculator jumped between all these structures, which is the likely cause of any warning on its trajectory's energy.", "known_errors": ["Against 15 barriers of small molecules on Ru, Rh, Ir and NiAl, derived from measurements (three are those of functionals that match molecular beams, one of them RPBE), the mean absolute error was 0.41 eV (46% of the mean size) in rev-vdW-DF2, 0.50 (55%) in r²SCAN+rVV10, 0.35 (39%) in optB88-vdW and 0.16 (18%) in RPBE. On average rev-vdW-DF2 put the 7 from the gas 0.56 eV (77%) too low, the 5 splittings on the surface 0.29 eV (31%) too low and the 3 recombinations 0.28 eV (22%) too high. In rev-vdW-DF2, 29 differences between them of over 0.2 eV (0.87 on average) were 58% off, and 86% had the right sign. So rev-vdW-DF2 missed our pass mark (0.2 eV and 25%, with differences under 50% off and 85% right in sign). RPBE met it. Trends between faces are barely tested. No measured case had a halogen, a precursor or a large ligand, or was on Mo or a silicide.", "A random 162 steps were searched again on PET-MAD alone, about three times as hard and from another seed. In rev-vdW-DF2 its top was over 0.1 eV lower (about 14% of a typical barrier) in 24, and that much higher in 11. Only 10 of the lower ones were converged saddles that lead to the products, and those were at most 0.5 eV lower.", "As a test of the program alone, VASP made r²SCAN+rVV10 single points on the same structures for 1099 steps of smaller fragments without spin. Its barriers differed from our DFT code's by a mean 0.004 eV (0.6% of their mean size), and by at most 0.03."], "outcome": "The top is a saddle that was converged on DFT's forces, with a negative curvature along its mode. DFT relaxations from its two sides gave the structures before and after it. Those could stop at 0.05 eV/Å, so either may be a shelf and no true minimum.", "top_above_the_reactants_eV": {"rev-vdW-DF2": 0.37, "r²SCAN+rVV10": 0.37, "optB88-vdW": 0.3, "RPBE": 0.35, "range": "0.07 eV, 20% of their mean size (0.07 eV without RPBE)"}, "reaction_energy_eV": {"rev-vdW-DF2": -0.73, "r²SCAN+rVV10": -0.74, "optB88-vdW": -0.82, "RPBE": -0.86, "range": "0.13 eV, 17% of their mean size (0.09 eV without RPBE)", "signs": "agree"}, "rates": {"about": "By transition-state theory, at kT/h over the highest in free energy of the top and the two sides, with no tunnelling, diffusion or count of equivalent paths. Where two fragments meet, a constant is per site, and is to be multiplied by both coverages. The adsorbate's atoms vibrate harmonically on a rigid slab, with imaginary modes and those under 50 cm⁻¹ raised to that, which understates the entropy of what is loosely bound.", "°C": [200, 300, 400], "forward": {"rev-vdW-DF2_zero_point_change_to_the_top_eV": -0.05, "rev-vdW-DF2_prefactor_over_the_top_at_300_°C_per_s": "1.2e+13", "log10_rate_constant_per_s": {"rev-vdW-DF2": [9.6, 10.2, 10.7], "r²SCAN+rVV10": [9.6, 10.2, 10.7], "optB88-vdW": [10.3, 10.8, 11.2], "RPBE": [9.8, 10.4, 10.8], "range": [0.7, 0.6, 0.5], "range_without_RPBE": [0.7, 0.6, 0.5]}}, "backward": {"rev-vdW-DF2_zero_point_change_to_the_top_eV": 0.0, "rev-vdW-DF2_prefactor_over_the_top_at_300_°C_per_s": "1.3e+12", "log10_rate_constant_per_s": {"rev-vdW-DF2": [0.4, 2.5, 3.9], "r²SCAN+rVV10": [0.3, 2.4, 3.8], "optB88-vdW": [0.2, 2.3, 3.7], "RPBE": [-0.7, 1.5, 3.1], "range": [1.1, 1.0, 0.8], "range_without_RPBE": [0.2, 0.2, 0.2]}}}, "in_rev-vdW-DF2": {"apart": {"CH3CO*": "C to 2 Al; O to 2 Al", "CH3C*": "C to 4 Al", "O*": "O to 2 Al"}, "along_the_path": {"before": {"eV_against_the_top_on_the_structures_mesh": -0.38, "parting_C5–O6_Å": 1.55, "bonded": "C to 2 Al; O to 2 Al"}, "top": {"eV_against_the_top_on_the_structures_mesh": 0.0, "parting_C5–O6_Å": 2.2, "bonded": "C to 2 Al; O to 2 Al"}, "after": {"eV_against_the_top_on_the_structures_mesh": -1.08, "parting_C5–O6_Å": 4.31, "bonded": "C to 4 Al; O to 2 Al"}}, "at_the_top": {"bonds_to_the_slab_Å": {"C5–Al(s)": [2.0, 2.0], "O6–Al(s)": [1.8, 1.8]}, "own_bonds_Å": {"C1–H2": 1.1, "C1–H3": 1.1, "C1–H4": 1.11, "C1–C5": 1.48}, "bader_charge_e": -2.58, "bader_charges_e": {"C1": 0.05, "H2": 0.01, "H3": 0.01, "H4": 0.03, "C5": -1.17, "O6": -1.51}, "work_function_eV": {"clean": 4.22, "with_it": 4.08}, "largest_move_of_a_slab_atom_Å": 0.24, "wavenumbers_cm-1": "279i 130 141 211 252 354 459 500 502 877 1021 1114 1318 1378 1431 2900 2949 2976", "structure_Å": "C1 0.00 0.00 2.92; H2 0.89 0.49 3.36; H3 -0.11 -1.01 3.36; H4 -0.88 0.59 3.25; C5 -0.01 0.01 1.44; O6 1.82 -1.21 1.24; Al(s) 0.43 1.38 0.05; Al(s) -1.11 -0.92 0.05; Al(s) 2.81 -0.28 0.06; Al(s) 1.34 -2.49 0.06"}}, "run_times": ["a search for a fragment's poses with the learned potential PET-MAD (90 atoms): 290 s on 16 vCPUs (AMD EPYC).", "a search for a step's saddles with the learned potential PET-MAD (90 atoms): 823 s on 16 vCPUs (AMD EPYC).", "rev-vdW-DF2 search for a saddle and its ends in our DFT code, with the learned potential PET-MAD choosing the steps (90 atoms): 436 s on 16 vCPUs (Intel Xeon).", "rev-vdW-DF2 relaxation of a slab in our DFT code (84 atoms): 53 s on 16 vCPUs (Intel Xeon).", "rev-vdW-DF2 single point on a slab in our DFT code, with a search for lower electronic states, 3 runs (84 to 90 atoms): 25 to 516 s each on 16 vCPUs (AMD EPYC, Intel Xeon).", "r²SCAN+rVV10 single point on a slab in our DFT code, with a search for lower electronic states, 2 runs (84 to 90 atoms): 214 to 239 s each on 16 vCPUs (Intel Xeon).", "optB88-vdW single point on a slab in our DFT code, with a search for lower electronic states, 2 runs (84 to 90 atoms): 37 to 52 s each on 16 vCPUs (AMD EPYC).", "RPBE single point on a slab in our DFT code, with a search for lower electronic states, 2 runs (84 to 90 atoms): 58 to 59 s each on 16 vCPUs (Intel Xeon).", "searches for saddles and their ends with a learned potential, and not DFT (90 atoms): 19 s on one shared H100.", "rev-vdW-DF2 force constants of an adsorbate by finite differences in our DFT code (90 atoms): 886 s on 16 vCPUs (Intel Xeon)."]}